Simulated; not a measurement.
{"property": "core-level binding energies and their shifts (XPS)", "surface": "α-quartz SiO₂(0001) with 9.7 geminal silanols per nm²", "species": "Zr(NEtMe)4 (tetrakis(ethylmethylamido)zirconium), after a reaction on the surface. It has become C12H33N4Zr (with H from the slab, bonded to the surface's O). Within the adsorbate 1 C–H bond opened and 1 N–H bond formed. Within the slab 2 O–H bonds opened and 1 O–H bond formed.", "structure_from": "r²SCAN+rVV10 in our DFT code relaxed it, after a search with a learned potential. That search was for the whole adsorbate and met this product on the way, so other products may lie lower, and the barrier to it wasn't calculated. In that functional it lies at -2.11 eV from the clean slab and the free adsorbate.", "series": ["Core levels of the products of the adsorption of compounds of Zr on α-quartz SiO₂(0001) with 9.7 geminal silanols per nm², changing the ligands", "Core levels of the products of the adsorption of Zr(NEtMe)4 on hydroxylated SiO₂, changing its form and face"], "slab": "The slab was cut from the bulk crystal, with five planes of Si. Its lowest layers are held at the bulk's places, and their cut bonds are capped with OH. Its top was annealed with the learned potential PET-MAD-S 1.6, and r²SCAN+rVV10 then chose among several forms. Here its cell has 35 Si, 84 O, 60 H, Zr, 12 C and 4 N in all, on 1.44 nm², which makes 0.70 of the added species per nm².", "definition": "A binding energy is the energy that takes one electron out of that atom's core shell, with the other electrons relaxed and the nuclei held, as in the main line of an X-ray photoelectron spectrum (XPS). It counts from the clean face's vacuum level, with the substrate's own lines held where they are on the clean face, as spectra are aligned in practice. A measured spectrum counts from the sample's Fermi level, and so lies several eV lower, so it's the distances between the lines here, the substrate's included, that compare with one. A shift is this line less the other, so that a positive one is a higher binding energy. Its initial-state part is the change in the depth of the shell's Kohn–Sham level without a hole, and its final-state part is the rest, which is negative where the hole is better screened. Satellites, multiplets and vibrations are left out.", "method": "Plane-wave PAW DFT in VASP 6.6.1, in r²SCAN, HSE06 and PBEsol, all on that one structure, with a cutoff of 450 eV, real-space projectors, Gaussian smearing of 0.05 eV, the Γ point, and the Coulomb kernel cut off across the vacuum. The PAW files are Si_GW, O, H, Zr_sv, C and N_GW. Each energy is the difference of two self-consistent total energies, with and without the hole (ΔSCF). The hole is spherical and has no spin, and the rest of the core is frozen. The runs have no spin. The electron leaves the slab. Our own classical correction turns the thin slab, with a hole in every cell, into a thick solid with one hole. It treats the hole as a charge in a layered dielectric (after Komsa and Pasquarello, Phys. Rev. Lett. 110, 095505, 2013), whose permittivity is the slab's own answer to a field in r²SCAN. With a hole the bands' fillings are held, with few or no empty bands, so VASP's warnings of too few bands and of their order are expected. The energy is minimised until a step gains under 3 meV, or for at most 16 steps (twice, if those still gain over 30), in PBEsol from the ground state's orbitals, and then in each other functional from the last one's. That aims at the state which grows out of the ground state, though where the hole pulls an empty level down, electrons can drift into it. Charges are Bader's, from critic2, and count the hole's own. They're only a rough guide to a shift, since a hole makes its atom's basin swell, and the border between two atoms of one element moves easily. So a species' gain of Bader electrons overstates what the hole draws from the slab, most of all where its atom is bonded to the surface. A bond here is a distance within about 0.4 Å of the sum of two covalent radii.", "scale": "The calculation gives only differences, so each functional is made to match one measured line of each element, which no shift depends on: Zr 3d5/2 at 178.8 eV from the Fermi level in zirconium (as given by the X-Ray Data Booklet), with HSE06 made to match r²SCAN on ZrCl4 gas instead; N 1s at 405.52 eV in NH3 gas (as given by Jana and Herbert, 2023); C 1s at 290.84 eV in CH4 gas (as given by Wang and Chong, 2025); O 1s at 539.9 eV in H2O gas (as given by Ozaki et al., 2016); Si 2p3/2 at 107.1 eV in SiH4 gas (our estimate from the 107.3 eV that Ozaki et al., 2016 give for Si 2p, which we take for the doublet's centre). ", "known_errors": "Our lab check was on OH, water and small molecules on oxides, half of them on TiO₂. r²SCAN missed 14 measured shifts between two lines of one element in one sample by 0.30 eV on average, or 11% of their mean size (HSE06 by 0.31 eV and PBEsol by 0.29 eV), and by 1.1 at most, and had the right sign in 14 of the 14 of 0.2 eV or more. It missed 4 distances between lines of unlike elements by 0.34 eV on average, or 0.16% (HSE06 by 0.26 eV and PBEsol by 0.53 eV), and by 0.5 at most. That met our own marks. It had no case like this one, with such a species on this sort of substrate, so these values' errors may be larger. A transition metal's own line in a compound is less sure: r²SCAN missed 6 measured shifts of Ti, Cr, Fe and Co between gases by 0.45 eV on average, or 18% (HSE06 by 0.30 eV). The scale of Zr is set in a metallic crystal, and carries over to other materials less well. On such scales r²SCAN's binding energies of gases were off from measurements by -0.1 to +0.1 eV for Sn, -1.2 to -0.3 eV for Ti, -1.1 to -0.3 eV for Cr, +0.3 to +0.4 eV for Fe and +0.2 to +0.9 eV for Co (at most 0.3%), and no other element was tested. A distance between such a line and another element's has that error too, and shifts between like compounds should be surer. On the molecules by which we chose the PAW files, r²SCAN's shifts differed on average from those of all-electron PySCF, whose whole core relaxes, by 0.05 eV for Zr (2%; 4 molecules; 0.05 eV in the final-state part alone), 0.04 eV for N (1%; 8 molecules; 0.02 eV in the final-state part alone), 0.05 eV for C (1%; 10 molecules; 0.03 eV in the final-state part alone), 0.03 eV for O (2%; 8 molecules; 0.05 eV in the final-state part alone) and 0.18 eV for Si (7%; 6 molecules; 0.11 eV in the final-state part alone). In tests on a few insulators and semiconductors, a line moved by 0.03 eV on average and 0.16 at most with the holes twice as far apart, at the same coverage (21 holes, in PBEsol); by 0.03 eV on average and 0.10 at most with a thicker slab (9 holes, in PBEsol); by 0.01 eV on average and 0.08 at most with a finer k-mesh (15 holes, in PBEsol); by 0.03 eV on average and 0.13 at most with a cutoff of 600 eV and exact projectors (9 holes, in r²SCAN). Between our thin slabs of one compound, the distance of the substrate's own lines from each other varies by up to about 0.4 eV (0.7 in SrTiO₃). No shift of a surface species from a free molecule was checked against measurements, and such a one also has the error of the face's vacuum level. The lines are for this coverage, and include the field of the species in the other cells. In three PBEsol tests outside metals, a quarter of the coverage moved a line by 0.14 to 0.37 eV, or 14 to 27% of the species' change to the vacuum level. A line also depends on its structure: bonds 0.02 Å shorter moved one molecule's Hf 4f by 0.22 eV.", "substrate": {"about": "Its own lines are of a hole on one atom near the clean slab's middle, which is only 5 Å under its outermost atoms, moved by their initial-state shifts to the mean of that element's atoms there.", "binding_energy_eV": {"Si 2p3/2": {"r²SCAN": 108.69, "HSE06": 108.74, "PBEsol": 108.44}, "O 1s": {"r²SCAN": 538.0, "HSE06": 537.98, "PBEsol": 537.98}}, "electronic_permittivity_in_the_slab's_middle_in_r²SCAN": 2.4, "change_of_the_vacuum_level_from_the_clean_face's_in_r²SCAN_eV": -0.63}, "lines": [{"line": "Zr 3d5/2", "atom": "Zr1", "which_is": "Zr in C12H33N4Zr, bonded to 4 N, and to O of the surface", "atoms_like_it_with_itself": 1, "bond_lengths_ang": {"N": [2.03, 2.05, 2.1, 2.41], "surface O": [2.26]}, "height_over_the_clean_face's_outermost_heavy_atom_ang": 2.6, "binding_energy_eV": {"r²SCAN": 185.71, "HSE06": 185.71, "PBEsol": 185.36}, "shifts": [{"from": "free Zr(NEtMe)4's Zr bonded to 4 N", "eV": {"r²SCAN": 0.56, "HSE06": 0.56, "PBEsol": 0.49}, "initial-state_part_in_r²SCAN_eV": 1.15, "final-state_part_in_r²SCAN_eV": -0.59}], "in_r²SCAN": {"bader_charge_without_and_with_the_hole_e": [2.39, 2.31], "species'_gain_of_bader_electrons_with_the_hole": 0.12, "correction_for_the_hole's_images_already_included_eV": 2.76}}, {"line": "N 1s", "atom": "N2", "which_is": "N in C12H33N4Zr, bonded to H, 2 C and Zr", "atoms_like_it_with_itself": 1, "bond_lengths_ang": {"H": [1.02], "C": [1.48, 1.48], "Zr": [2.41]}, "hydrogen_bonds": ["donated to O, 2.04 Å from the H"], "height_over_the_clean_face's_outermost_heavy_atom_ang": 2.3, "binding_energy_eV": {"r²SCAN": 405.3, "HSE06": 405.39, "PBEsol": 405.32}, "shifts": [{"from": "free Zr(NEtMe)4's N bonded to 2 C and Zr", "eV": {"r²SCAN": 2.65, "HSE06": 2.72, "PBEsol": 2.49}, "initial-state_part_in_r²SCAN_eV": 2.64, "final-state_part_in_r²SCAN_eV": 0.01}], "in_r²SCAN": {"bader_charge_without_and_with_the_hole_e": [-1.22, -1.21], "species'_gain_of_bader_electrons_with_the_hole": 0.08, "correction_for_the_hole's_images_already_included_eV": 2.7}}, {"line": "C 1s", "atom": "C3", "which_is": "C in C12H33N4Zr, bonded to 3 H and N", "atoms_like_it_with_itself": 4, "bond_lengths_ang": {"H": [1.09, 1.1, 1.1], "N": [1.45]}, "height_over_the_clean_face's_outermost_heavy_atom_ang": 5.3, "binding_energy_eV": {"r²SCAN": 290.68, "HSE06": 290.69, "PBEsol": 290.64}, "shifts": [{"from": "free Zr(NEtMe)4's C bonded to 3 H and N (the mean of 4 such atoms, at 290.77 eV in r²SCAN, which lie from 290.72 to 290.89)", "eV": {"r²SCAN": -0.1, "HSE06": -0.11, "PBEsol": -0.1}, "initial-state_part_in_r²SCAN_eV": 0.48, "final-state_part_in_r²SCAN_eV": -0.58}], "in_r²SCAN": {"bader_charge_without_and_with_the_hole_e": [0.32, -0.74], "species'_gain_of_bader_electrons_with_the_hole": 0.08, "range_of_the_like_atoms'_initial-state_shifts_from_this_one_eV": [-0.32, 0.56], "correction_for_the_hole's_images_already_included_eV": 2.89}}, {"line": "N 1s", "atom": "N4", "which_is": "N in C12H33N4Zr, bonded to 2 C and Zr", "atoms_like_it_with_itself": 3, "bond_lengths_ang": {"C": [1.45, 1.46], "Zr": [2.05]}, "height_over_the_clean_face's_outermost_heavy_atom_ang": 2.7, "binding_energy_eV": {"r²SCAN": 402.63, "HSE06": 402.67, "PBEsol": 402.77}, "shifts": [{"from": "free Zr(NEtMe)4's N bonded to 2 C and Zr", "eV": {"r²SCAN": -0.02, "HSE06": 0.0, "PBEsol": -0.06}, "initial-state_part_in_r²SCAN_eV": 0.64, "final-state_part_in_r²SCAN_eV": -0.66}], "in_r²SCAN": {"bader_charge_without_and_with_the_hole_e": [-1.3, -1.21], "species'_gain_of_bader_electrons_with_the_hole": 0.08, "range_of_the_like_atoms'_initial-state_shifts_from_this_one_eV": [-0.17, 0.15], "correction_for_the_hole's_images_already_included_eV": 2.74}}, {"line": "C 1s", "atom": "C5", "which_is": "C in C12H33N4Zr, bonded to 2 H, N and C", "atoms_like_it_with_itself": 3, "bond_lengths_ang": {"H": [1.09, 1.1], "N": [1.45], "C": [1.53]}, "height_over_the_clean_face's_outermost_heavy_atom_ang": 5.5, "binding_energy_eV": {"r²SCAN": 290.69, "HSE06": 290.72, "PBEsol": 290.71}, "shifts": [{"from": "free Zr(NEtMe)4's C bonded to 2 H, N and C", "eV": {"r²SCAN": -0.08, "HSE06": -0.1, "PBEsol": -0.09}, "initial-state_part_in_r²SCAN_eV": 0.51, "final-state_part_in_r²SCAN_eV": -0.59}], "in_r²SCAN": {"bader_charge_without_and_with_the_hole_e": [0.4, -0.71], "species'_gain_of_bader_electrons_with_the_hole": 0.08, "range_of_the_like_atoms'_initial-state_shifts_from_this_one_eV": [-0.05, 0.07], "correction_for_the_hole's_images_already_included_eV": 2.92}}, {"line": "C 1s", "atom": "C6", "which_is": "C in C12H33N4Zr, bonded to 2 H, N and C", "atoms_like_it_with_itself": 1, "bond_lengths_ang": {"H": [1.09, 1.1], "N": [1.48], "C": [1.51]}, "height_over_the_clean_face's_outermost_heavy_atom_ang": 3.3, "binding_energy_eV": {"r²SCAN": 291.54, "HSE06": 291.6, "PBEsol": 291.5}, "shifts": [{"from": "free Zr(NEtMe)4's C bonded to 2 H, N and C", "eV": {"r²SCAN": 0.76, "HSE06": 0.78, "PBEsol": 0.7}, "initial-state_part_in_r²SCAN_eV": 1.22, "final-state_part_in_r²SCAN_eV": -0.46}], "in_r²SCAN": {"bader_charge_without_and_with_the_hole_e": [0.36, -0.77], "species'_gain_of_bader_electrons_with_the_hole": 0.06, "correction_for_the_hole's_images_already_included_eV": 2.75}}, {"line": "C 1s", "atom": "C7", "which_is": "C in C12H33N4Zr, bonded to 3 H and C", "atoms_like_it_with_itself": 3, "bond_lengths_ang": {"H": [1.09, 1.09, 1.09], "C": [1.52]}, "height_over_the_clean_face's_outermost_heavy_atom_ang": 3.2, "binding_energy_eV": {"r²SCAN": 290.04, "HSE06": 290.04, "PBEsol": 290.0}, "shifts": [{"from": "free Zr(NEtMe)4's C bonded to 3 H and C", "eV": {"r²SCAN": -0.05, "HSE06": -0.06, "PBEsol": -0.08}, "initial-state_part_in_r²SCAN_eV": 0.56, "final-state_part_in_r²SCAN_eV": -0.61}], "in_r²SCAN": {"bader_charge_without_and_with_the_hole_e": [-0.03, -1.12], "species'_gain_of_bader_electrons_with_the_hole": 0.06, "correction_for_the_hole's_images_already_included_eV": 2.75}}, {"line": "C 1s", "atom": "C8", "which_is": "C in C12H33N4Zr, bonded to 3 H and C", "atoms_like_it_with_itself": 1, "bond_lengths_ang": {"H": [1.09, 1.09, 1.09], "C": [1.51]}, "height_over_the_clean_face's_outermost_heavy_atom_ang": 3.5, "binding_energy_eV": {"r²SCAN": 290.68, "HSE06": 290.7, "PBEsol": 290.63}, "shifts": [{"from": "free Zr(NEtMe)4's C bonded to 3 H and C", "eV": {"r²SCAN": 0.59, "HSE06": 0.6, "PBEsol": 0.54}, "initial-state_part_in_r²SCAN_eV": 1.09, "final-state_part_in_r²SCAN_eV": -0.5}], "in_r²SCAN": {"bader_charge_without_and_with_the_hole_e": [0.03, -1.11], "species'_gain_of_bader_electrons_with_the_hole": 0.06, "correction_for_the_hole's_images_already_included_eV": 2.77}}, {"line": "O 1s", "atom": "O9", "which_is": "surface O bonded to Si, and to Zr of the species", "atoms_like_it_with_itself": 1, "bond_lengths_ang": {"Si": [1.61], "species Zr": [2.26]}, "hydrogen_bonds": ["accepted from O, 1.58 Å from the H"], "height_over_the_clean_face's_outermost_heavy_atom_ang": 0.3, "binding_energy_eV": {"r²SCAN": 536.07, "HSE06": 536.07, "PBEsol": 536.13}, "shifts": [{"from": "the substrate's own line", "eV": {"r²SCAN": -1.94, "HSE06": -1.92, "PBEsol": -1.85}, "initial-state_part_in_r²SCAN_eV": -1.21, "final-state_part_in_r²SCAN_eV": -0.73}], "in_r²SCAN": {"bader_charge_without_and_with_the_hole_e": [-1.53, -0.88], "correction_for_the_hole's_images_already_included_eV": 2.6}}], "agreement_of_the_functionals": {"shifts_whose_sign_they_agree_on": 5, "shifts_whose_sign_they_disagree_on": 0, "other_shifts_within_0.1_eV_of_zero_in_one_or_more": 4, "their_mean_span": "0.07 eV, or 9% of the shifts' mean size"}, "clean_face's_top_atoms'_binding_energies_in_r²SCAN_eV": ["O bonded to H and Si, 0.3 Å deep: 538.32", "O bonded to 2 Si, 1.5 Å deep: 538.17", "O bonded to 2 Si, 2.3 Å deep: 538.12"], "structure": {"about": "In Å, with z along the outward normal. The atoms with lines are numbered, and the rest of the species and the slab's nearest atoms follow.", "cell_ang": [[12.878, 0.0, 0.0], [-6.439, 11.153, 0.0], [0.0, 0.0, 27.0]], "atoms": ["Zr1 0.00 0.00 0.00", "N2 -1.25 2.04 -0.27", "C3 -1.37 0.33 2.76", "N4 -1.05 -1.75 0.16", "C5 0.99 0.68 2.97", "C6 -1.25 3.13 0.73", "C7 2.56 -2.51 0.59", "C8 0.13 3.72 0.92", "O9 -0.21 0.22 -2.24", "H 1.75 1.82 -0.59", "C -2.39 -3.03 1.86", "C -1.02 -2.68 1.29", "C -1.90 -2.24 -0.91", "H -2.96 -2.13 2.11", "H -2.99 -3.63 1.17", "H -2.27 -3.61 2.78", "H -0.53 -3.61 0.97", "H -0.40 -2.24 2.07", "H -1.84 -1.60 -1.79", "H -1.62 -3.26 -1.20", "H -2.96 -2.27 -0.62", "C 1.35 -0.45 3.93", "N -0.10 0.37 2.06", "H 1.65 -1.34 3.36", "H 0.52 -0.73 4.57", "H 2.19 -0.16 4.57", "H 0.74 1.58 3.57", "H 1.88 0.94 2.39", "H -1.43 -0.50 3.47", "H -2.19 0.19 2.06", "H -1.56 1.25 3.33", "C 3.05 -1.08 0.53", "N 2.03 -0.17 0.05", "C 2.54 1.16 -0.21", "H 2.22 -2.84 -0.39", "H 1.72 -2.61 1.28", "H 3.35 -3.17 0.93", "H 3.39 -0.75 1.53", "H 3.93 -1.02 -0.12", "H -0.86 2.45 -1.13", "H 3.32 1.16 -0.98", "H 2.96 1.64 0.69", "C -2.63 1.62 -0.59", "H 0.08 4.56 1.61", "H 0.52 4.10 -0.03", "H 0.82 2.99 1.32", "H -1.96 3.90 0.41", "H -1.62 2.71 1.67", "H -3.22 2.45 -0.97", "H -3.11 1.24 0.31", "H -2.60 0.82 -1.34", "H -0.09 1.72 -2.74", "Si 0.38 -0.71 -3.41", "O 0.15 2.70 -2.87", "H 4.30 0.27 -2.79", "H -0.65 -4.86 -2.59", "O -3.83 -0.50 -2.89", "O 4.70 1.15 -2.94", "H 2.07 3.10 -2.69", "O 3.98 -1.47 -2.59", "O -4.40 -3.16 -2.58", "H -4.25 -1.37 -2.77", "H 3.03 -1.67 -2.59", "O 1.62 0.08 -4.12", "H -4.89 3.46 -2.73", "O -2.18 -3.07 -4.04", "O 3.03 3.29 -2.63", "O -5.28 1.77 -2.61", "O 1.13 -2.05 -2.86", "O -0.70 -1.03 -4.60", "H 0.68 -2.89 -2.64", "O 0.31 -4.69 -2.55", "O -1.53 4.78 -2.52", "O -2.66 -5.24 -2.88", "H -2.49 4.64 -2.60"]}, "run_times": ["the ground state of a slab in VASP, in PBEsol and then r²SCAN and then HSE06, with its answer to a field (196 atoms): 2,576 s on 16 vCPUs (Intel Xeon).", "a core hole of a slab in VASP, in PBEsol and then r²SCAN and then HSE06, 9 runs (196 atoms): 1,242 to 2,480 s each on 16 vCPUs (AMD EPYC, Intel Xeon)."]}